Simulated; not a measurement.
{"what": "One He atom of 25 eV hits Si(100)-(2×1), with one F on each dimer atom, along the normal, as an ion from a plasma would", "aimed_at": "point 1 of an evenly scattered sequence", "series": "Other records change one of the energy, the projectile, the angle, the aim and the surface.", "method": "Born–Oppenheimer dynamics on r²SCAN forces from plane-wave PAW DFT in VASP, at a cutoff of 400 eV, with the PAW files Si_GW, H_GW, F_GW_new and He_GW, the Γ point, Gaussian smearing of 0.08 eV and no dipole correction. Our script moved the atoms by velocity Verlet, with a varying time step. The slab was relaxed in r²SCAN, to forces of 0.02 eV/Å, and starts at rest, with no thermal or zero-point motion. The He arrives as a neutral atom with 25 eV far from the surface, and stands for an ion that has been neutralised on its way in. The atoms at the slab's back are on weak springs, with friction and a mass of at least 16 daltons, so that they take up the shock as a deep solid would. Atoms over 6.1 Å to the side of the first contact have a weaker friction, which takes up what would have spread sideways, unless the projectile has touched them or they're off their sites. Spin-polarised states are tried as atoms come loose. They're also tried every 70 steps while a bond is broken. From 129 fs on, up to 32 more trials come every four steps while a recoil of B, C, N, O, S, Se, Mo or W that has been torn from its bonds has no moment, or has come back with a high spin (when a lower one is tried), and up to 20 of them every ten steps while a bond is broken and there's no spin. A torn recoil counts as loose. If a trial's state is lower, and the atom or group that gains the moment is loose, that gets the difference back as motion, having been pulled back by too high a state. Otherwise the difference is lost. Whatever comes clear of the slab is taken out of the cell, and its energy is corrected for the rest of its way by calculating it and the slab apart. The run ends 60 fs after the last atom had 1 eV or was on its way out, or at a limit of time or steps. It goes on for up to 510 fs after the hardest collision while a halogen, or a projectile heavier than He, is driven in and most of the energy is potential, since it may then rebound. This one first stopped at 129 fs, and was continued in case a displaced atom had been slow only at its turning point. If a bond has changed, an atom other than H is over 2 Å from its place, or the slab has gained or lost an atom, it's then relaxed with its back held, which is a sudden quench.", "surface": "The slab was cut from the bulk crystal, with 7 atomic layers and an H-capped back. The lowest 2 layers and their H are held. For this impact it was repeated sideways, to 2 times the area and thickened by 2.7 Å of its crystal. The cell is Si₁₄₄F₁₆H₃₂, over 236 Å², and 13.2 Å thick. Here only 64 atoms count as its back, and the rest are free.", "known_errors": "This is one trajectory, and no yield or mean. The first collision changes smoothly with the aim and the energy, but what leaves and what damage stays can change wholly with a shift of a few tenths of an Å, as a real surface's vibrations would bring. The surface is undamaged, where one under a plasma is soon disordered. The electrons stay in their ground state, so an ion's neutralisation energy and any heating of the electrons are left out. Along the part of its path that lies no more than 1 Å outside the slab, Lindhard and Scharff's formula puts the projectile's loss to them at 2.0 eV (8% of its energy), which is only a rough guide for so slow an atom. The usual cells' sizes and frictions were tested with the learned potential NEP89 and a ZBL repulsion, on 780 impacts of Ar at 25 to 75 eV on 13 surfaces, against cells of about 800 to 1,500 atoms, which for the amorphous ones were wider but no deeper. The projectile's fate was the same in 97%, and the energy that it kept differed by a mean 0.4% of the impact's. Where either cell lost an atom off its top, both lost as many in about 70%. The counts of broken bonds differed by 28% of their mean. This sort of impact hasn't been checked against measurements.", "depths": "Depths count down from the host's top, which is the highest atom of its own elements in the slab at rest, outside any loose molecule, and are negative above that. Bonds are judged by distance.", "first_atoms_near_the_line_of_flight_in_r²SCAN": [{"atom": "Si", "depth_Å": 2.46, "off_the_line_by_Å": 1.31, "bonded_to": "4 Si", "its_shortest_bond_Å": 2.37}, {"atom": "Si", "depth_Å": 3.85, "off_the_line_by_Å": 0.63, "bonded_to": "4 Si", "its_shortest_bond_Å": 2.37}, {"atom": "Si", "depth_Å": 5.28, "off_the_line_by_Å": 1.89, "bonded_to": "4 Si", "its_shortest_bond_Å": 2.34}, {"atom": "Si", "depth_Å": 8.01, "off_the_line_by_Å": 1.31, "bonded_to": "4 Si", "its_shortest_bond_Å": 2.34}], "outcome_in_r²SCAN": "The He is reflected, and keeps 13.23 eV (52.9% of its energy). Nothing else leaves within 534 fs. No bond is left broken or new.", "the_trajectory_in_r²SCAN": {"fs": 534, "steps": 282, "the_projectile's_greatest_depth_Å": 3.15, "its_closest_approaches_Å": {"F": 1.8, "Si": 0.83}, "falls_to_a_lower_electronic_state": ["0.14 eV at 126 fs"], "what_came_clear": [{"what": "He", "through": "the top", "clear_after_fs": 53, "kinetic_energy_far_away_eV": 13.23, "degrees_from_the_normal": 6, "turned_by_degrees": 174, "cost_of_the_rest_of_its_way_when_taken_out_eV": 0.0}], "greatest_kinetic_energy_of_one_of_the_slab's_atoms_eV": {"Si": {"in_the_trajectory": 9.03, "from_a_head-on_collision_of_two_free_atoms": 10.92}, "F": {"in_the_trajectory": 0.1, "from_a_head-on_collision_of_two_free_atoms": 14.37}}, "where_the_energy_is_at_the_end_eV": {"the_motion_of_all_that_left": 13.23, "the_motion_of_all_that_stayed": 3.3, "potential_energy": 2.72, "taken_up_by_friction": 5.97, "lost_in_changes_of_electronic_state": 0.14, "lost_by_the_total's_error": -0.37}, "some_steps": {"columns": ["fs", "the projectile's depth, Å", "its kinetic energy, eV", "its nearest atom, Å", "the slab's kinetic energy, eV", "the potential energy, eV"], "rows": [[0.4, -3.44, 24.99, "F 2.84", 0.0, 0.01], [2.2, -2.79, 24.96, "F 2.44", 0.0, 0.04], [4.1, -2.14, 24.86, "F 2.18", 0.0, 0.13], [6.0, -1.49, 24.79, "F 2.09", 0.0, 0.2], [7.9, -0.84, 24.8, "F 2.20", 0.0, 0.18], [9.8, -0.19, 24.7, "F 2.49", 0.0, 0.29], [11.6, 0.46, 24.26, "Si 2.38", 0.0, 0.72], [13.5, 1.1, 23.38, "Si 1.88", 0.01, 1.6], [21.0, 3.14, 0.85, "Si 0.83", 2.51, 21.73], [33.4, 0.72, 12.37, "Si 2.26", 7.62, 5.04], [41.3, -1.22, 12.7, "F 1.81", 6.63, 5.74], [51.6, -3.81, 13.22, "F 3.06", 5.67, 6.22], [92.7, null, null, null, 2.24, 9.53], [512.7, null, null, null, 2.84, 3.45]]}}, "starting_structure": {"about": "36 atoms at and beneath the first contact, relaxed in r²SCAN. All places are in Cartesian Å, with x and y from the aim, and z from the host's top. The line of flight crosses x = y = 0 at z = 3.50.", "cell": [[10.872, 10.872, 0.0], [-10.872, 10.872, 0.0], [0.0, 0.0, 27.2]], "r²SCAN_gap_on_these_k-points_eV": 1.16, "atoms": ["F -2.00 1.12 1.52", "F 0.72 3.84 1.52", "F -4.72 -1.60 1.52", "F 0.96 -1.85 1.51", "F 3.68 0.87 1.51", "F -1.75 -4.56 1.51", "Si 1.35 -2.23 0.00", "Si -2.38 1.50 0.00", "Si 4.07 0.49 0.00", "Si 0.34 4.22 0.00", "Si 3.06 -3.94 0.00", "Si -1.37 -4.94 0.00", "Si -4.09 3.21 0.00", "Si -5.09 -1.22 0.00", "Si -0.57 2.41 -1.19", "Si -3.29 -0.31 -1.19", "Si 2.26 -0.42 -1.20", "Si -0.45 -3.14 -1.20", "Si 4.98 2.30 -1.20", "Si 2.15 5.13 -1.20", "Si 0.85 1.00 -2.46", "Si -1.87 -1.72 -2.46", "Si 3.56 3.71 -2.46", "Si 3.57 -1.73 -2.67", "Si -1.87 3.71 -2.67", "Si 0.85 -4.44 -2.67", "Si -4.59 0.99 -2.67", "Si -0.51 -0.37 -3.85", "Si 2.21 2.35 -3.85", "Si -3.23 -3.08 -3.85", "Si 2.21 -3.08 -4.00", "Si -3.23 2.35 -4.00", "Si 0.83 -1.70 -5.28", "Si -1.84 0.97 -5.28", "Si 3.55 1.02 -5.28", "Si 0.88 3.69 -5.28"]}, "run_times": ["r²SCAN relaxation in VASP (192 atoms): 1,748 s on 32 vCPUs (AMD EPYC).", "single points of a free atom or molecule in VASP, in several spin states (r²SCAN) (1 atoms): 33 s on 16 vCPUs (AMD EPYC).", "a leg of a r²SCAN trajectory in VASP, 6 runs (193 atoms): 2,034 to 7,512 s each on 32 vCPUs (AMD EPYC, Intel Xeon).", "r²SCAN relaxation in VASP, after an impact (192 atoms): 4,906 s on 32 vCPUs (AMD EPYC).", "single points in VASP (r²SCAN, r²SCAN+rVV10, PBEsol, RPBE), 2 runs (192 to 193 atoms): 523 to 603 s each on 32 vCPUs (AMD EPYC, Intel Xeon).", "single points of a free atom or molecule in VASP, in several spin states (r²SCAN, r²SCAN+rVV10, PBEsol, RPBE) (1 atoms): 79 s on 16 vCPUs (AMD EPYC).", "r²SCAN single point in VASP, with Bader's charges by critic2 (192 atoms): 302 s on 32 vCPUs (Intel Xeon)."]}